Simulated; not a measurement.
{"formula": "Cu4Ag3Au2", "space_group": "C2/m", "property": "orbital make-up of the electronic states", "method": {"name": "r²SCAN, with Löwdin's projections of the states", "program": "our DFT code", "known_error": "In our tests on 61 crystals, our DFT code and VASP agreed within 0.05 eV on a centre and 1 point on a share nine times in ten, but another choice of orbitals often changes a share by 10 to 60% of itself, and typically moves a centre by 0.1 eV, or by 0.3 for an early metal's d and 0.7 for a metal's p."}, "notes": ["Our DFT code projects the states on free atoms' orbitals, made orthogonal by Löwdin's method, and our own script averages over energy, so counts and shares are approximate.", "A shell's centre is the mean energy of the middle 80% of its filled states, over all its element's atoms, and its marks are the means around their 10% and 90% points. Its count includes its share of the bonds, so a formally empty shell has one too.", "Energies are from the Fermi level, and states are counted down to −12 eV. A shell may have gaps between its marks, so its centre is a mean and needn't be a level. Weight in a distant band can pull a mark far out, and the centre too.", "Densities of states are of both spins, and are converged to about 5%, except beside narrow peaks and in dips. Those at the Fermi level are averaged over about 0.1 eV, so beside a steep edge they take in its tail.", "These states are calculated without spin–orbit coupling, which would split Au 5d."], "caution": "Some of these results are doubtful; see the notes after them.", "values": {"filled_shells": {"Cu 3d": {"electrons_per_atom": 9.8, "centre_eV": -2.48, "lower_mark_eV": -4.2, "upper_mark_eV": -1.8}, "Ag 4d": {"electrons_per_atom": 9.9, "centre_eV": -5.02, "lower_mark_eV": -6.4, "upper_mark_eV": -3.1}, "Au 5d": {"electrons_per_atom": 9.8, "centre_eV": -4.79, "lower_mark_eV": -6.3, "upper_mark_eV": -2.5}}, "states_at_the_fermi_level_per_eV_per_atom": 0.27, "mean_states_per_eV_per_atom_in_ranges_from_the_fermi_level": {"−1.5 to 0 eV": 0.3, "−0.3 to 0 eV": 0.28, "0 to 0.3 eV": 0.26, "0 to 1.5 eV": 0.25}, "shares_at_the_fermi_level_percent": {"Cu 3d": 16, "Ag 4d": 6, "Au 5d": 5, "the rest": 73}, "states_at_the_fermi_level_per_eV_per_atom_of_its_element": {"Cu 3d": 0.097, "Ag 4d": 0.046, "Au 5d": 0.067}}, "structure": {"cell": {"a": 8.269, "b": 4.029, "c": 8.183, "beta": 102.43}, "sites": [["Cu", "4i", 0.0003, 0, 0.6667], ["Cu", "4i", 0.3347, 0, 0.1107], ["Ag", "2a", 0, 0, 0], ["Ag", "4i", 0.3345, 0, 0.4354], ["Au", "4i", 0.3333, 0, 0.7849]], "relaxed_in": "r²SCAN", "starting_structure": "a calculated one from the Alexandria database"}, "ground_state": {"method": "r²SCAN", "program": "our DFT code", "energy_above_hull_meV_per_atom": 73, "magnetic_order": "none"}, "notes_on_the_results": {"notes": ["Within 1.5 eV of the Fermi level the density of states, per eV and atom and averaged over about 0.1 eV, is highest (0.37) at the lower end of that range. Within 1.5 eV of the Fermi level it is lowest (0.24) at +0.40 eV.", "The rest of the states lies in shells that aren't named, such as most elements' outer s, or in no orbital, as between the atoms. At the Fermi level it is so large that the named shells are a poor description. Most metals' empty p shells aren't projected on, so their neighbours' counts and shares take in part of that weight."]}, "run_times": {"this_property": ["Our DFT code, r²SCAN single point with density of states (9 atoms, 500 k-points, 2,916-point k-mesh for the density of states): 53 s on 16 vCPUs (AMD EPYC)."]}}